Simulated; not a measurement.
{"formula": "YB6", "space_group": "Pm-3m", "property": "the elastic constants, and the bulk, shear and Young's moduli, in a hybrid", "method": {"name": "small strains in a hybrid, starting from the crystal as relaxed in PBE0", "program": "dft", "run_in": "PBE0", "as_run": ["The DFT code strained the relaxed crystal in PBE0. Its stresses are corrected for a coarse k-mesh by runs of r²SCAN. r²SCAN has next to no gap there, so that correction is rough. With unscreened exchange a metal's shear constants may be further off."], "in_general": "The crystal is strained slightly along each independent direction, in the hybrid that relaxed it and its own magnetic order. Each cell's atoms are relaxed on a coarse k-mesh, and r²SCAN's change of stress on a fine one corrects for that, except in a magnetic or correlated insulator, or where a strain nearly closes r²SCAN's gap. The moduli are Hill's means at 0 K. The DFT code relaxes the crystal and each strained cell's atoms, and gives the stresses. Our own scripts combine them and fit the constants.", "caveats": ["Those differ slightly, which adds to the error of any difference between the runs, and can by itself fail a check."]}, "caution": "Some of these results are doubtful; see the notes after them.", "structure": {"cell": {"a": 4.08}, "sites": [["Y", "1a", 0, 0, 0], ["B", "6f", 0.1995, 0.5, 0.5]], "relaxed_in": "PBE0", "starting_structure": "a calculated one from the Materials Project"}, "values": {"bulk_modulus_in_GPa": 182, "shear_modulus_in_GPa": 76, "Young's_modulus_in_GPa": 201}, "notes_on_the_results": {"notes": ["The DFT code strained the relaxed crystal in PBE0. Its stresses are corrected for a coarse k-mesh by runs of r²SCAN. r²SCAN has next to no gap there, so that correction is rough. With unscreened exchange a metal's shear constants may be further off.", "Elastic constants in GPa (atoms relaxed under strains of about 2%): C₁₁ = 485, C₁₂ = 30.3, C₄₄ = 28.9.", "A polycrystal, by Hill's mean: bulk modulus 182 GPa, shear modulus 76.3 GPa, Young's modulus 201 GPa, Poisson's ratio 0.32. The crystal is so anisotropic that the mean is only a rough guide, since Reuss's and Voigt's bounds put the shear modulus between 44.4 and 108 GPa.", "With 500 k-points on the coarse mesh in place of 256, the bulk and shear moduli are 182 and 78.2 GPa, and single strains' stiffnesses move by up to 7%.", "Held at the hybrid's lattice and not its own, and with its atoms relaxed, r²SCAN gives a bulk modulus of 184 GPa and a shear modulus of 87.5 GPa."], "on_the_method": {"caveats": ["With 500 k-points on the coarse mesh in place of 256, the bulk and shear moduli are 182 and 78.2 GPa, and single strains' stiffnesses move by up to 7%."]}}, "run_times": {"this_calculation": ["r²SCAN relaxation in a fixed cell for the elastic constants, 3 runs (7 atoms, 17×17×17 k-mesh): from 6 s (3 steps) to 47 s (5 steps) on 16 vCPUs, summing to 74 s.", "PBE0 relaxation in a fixed cell for the elastic constants, 2 runs (7 atoms, 256 k-points): 35 s (3 steps) and 46 s (5 steps) on 16 vCPUs (AMD EPYC).", "r²SCAN single point for the elastic constants, 4 runs (7 atoms): from 4 s (500 k-points) to 6 s (256 k-points) on 4 vCPUs, summing to 20 s.", "r²SCAN single point for the elastic constants, 2 runs (7 atoms, 17×17×17 k-mesh): 4 to 7 s each on 16 vCPUs.", "PBE0 single point for the elastic constants, 2 runs (7 atoms, 500 k-points): 25 to 31 s each on 16 vCPUs.", "Together these used 61 vCPU-minutes."]}}